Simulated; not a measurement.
{"fragment": "SiH3N(C(CH3)(NCH3))(CH3)", "formula": "SiC4H12N2", "face": "ScSi(010)", "about": "Part of a network of reactions for the thermal atomic layer deposition of ScSi on itself. The slab was cut from the crystal at rev-vdW-DF2's lattice (a = 3.975, b = 9.870, c = 3.658 Å), and is 7.6 Å thick, with its lowest 50% of atoms held and Sc and Si outermost. In rev-vdW-DF2 it had the lowest surface energy of 26 endings of 9 low-index faces that aren't polar, each in its smallest cell, at chemical potentials midway between those of the film's equilibria with its two neighbouring solids. In rev-vdW-DF2's tests of this slab with Cl, CO and an adatom, a finer k-mesh than the energies' moved an energy of adsorption by up to 0.01 eV (0.6%), a wider cell (where the site was the same) by 0.007 eV (0.3%), and more held layers by 0.02 eV (1.1%), where the percentages are of those energies' mean size. Its low work function can bring the program's warning of density in the vacuum, but 7.5 Å more vacuum moved the energies of HN(CH₃)₂, CH₃ and Br by at most 0.001 eV (0.1% of their binding).", "method": "Plane-wave PAW DFT. rev-vdW-DF2 made the structures and vibrations, from starts that learned potentials proposed, and r²SCAN+rVV10, optB88-vdW and RPBE are single points on those structures. optB88-vdW is close kin to rev-vdW-DF2, so their agreement shows little, and RPBE has no dispersion, so it binds large fragments too weakly. A star marks what is adsorbed. Each fragment is alone in its cell on a clean face, where a film that grows is crowded and rough. Energies are electronic, with no zero-point energy unless they say so. The slab is Sc32Si32, with its lowest 32 atoms held, in a cell of 1.16 nm² by 27.5 Å, with a dipole correction. Its k-mesh is 2×2 shifted for structures and 3×3 for energies, which are extrapolated from a Gaussian smearing of 0.2 eV. Each energy had a search for lower electronic states. rev-vdW-DF2's also tested for a magnet, and the other methods have spin only where it found one. Free molecules and solids were relaxed in rev-vdW-DF2 too, in cells and meshes of their own, and each method has one cutoff for them and the slab. Atoms count as bonded within 1.22 times the sum of their covalent radii plus 0.1 Å, and hollows of different stacking aren't told apart. Wavenumbers are with the slab held still, so by the reduced mass the stretch of a bond to one of its atoms is too low, by up to about half where that atom is much the lighter.", "search": "The learned potential PET-MAD relaxed 112 starts, which were made by bringing the free molecule down onto the face, and as that could put its centre on the slab, 72 more that were docked. It then tried 96 changes to the lowest. Another learned potential relaxed 144 more starts. DFT relaxed 5 of the proposed structures.", "known_errors": ["Against 9 binding energies of H, O and small molecules on Ru, Rh and Ir, derived from measurements, the mean absolute error was 0.33 eV (29% of the mean size) in rev-vdW-DF2, 0.49 (43%) in r²SCAN+rVV10, 0.33 (29%) in optB88-vdW and 0.29 (25%) in RPBE. In rev-vdW-DF2, all of them were too strong. RPBE's error is mostly that of NH₃ and two alkanes, which it binds too weakly or not at all. In rev-vdW-DF2, 7 differences between them of over 0.2 eV (0.61 on average) were 25% off, and 100% had the right sign. So rev-vdW-DF2 missed our pass mark (0.2 eV and 25%, with differences under 50% off and 85% right in sign). Trends between faces are barely tested. No measured case had a halogen, a precursor or a large ligand, or was on Mo or a compound.", "A random 75 early fragments were searched again, about three times as hard and from another seed. In rev-vdW-DF2 that found a state over 0.1 eV lower (3% of a mean formation energy) in 6 of them, by at most 0.8 eV. The larger ones among them had had about 50 to 65 starts on PET-MAD, where later ones have 112."], "first_starts_that_became_something_else_on_PET-MAD": {"[CH3][N]1[SiH3]2[N]([CH3])[C]12[CH3]*": 48, "cyclo[C(CH3)N(CH3)SiH3N(CH3)]*": 14, "Me-amd* + SiH3*": 1}, "adsorption_energy_eV": {"reaction": "SiH3N(C(CH3)(NCH3))(CH3)(g) → SiH3N(C(CH3)(NCH3))(CH3)*", "rev-vdW-DF2": -2.36, "r²SCAN+rVV10": -2.49, "optB88-vdW": -2.46, "RPBE": -0.88, "range": "1.61 eV, 79% of their mean size (0.13 eV without RPBE)", "signs": "agree"}, "formation_energy_eV": {"reaction": "4 CH4(g) + 2 NH3(g) + SiH4(g) → SiH3N(C(CH3)(NCH3))(CH3)* + 7 H2(g)", "rev-vdW-DF2": 1.91, "r²SCAN+rVV10": 2.38, "optB88-vdW": 1.71, "RPBE": 4.39, "range": "2.68 eV, 103% of their mean size (0.67 eV without RPBE)", "signs": "agree"}, "desorption": {"about": "Whole, by detailed balance with an ideal gas, assuming that every collision sticks with no barrier, on 15 sites a nm². It may react sooner. The adsorbate's atoms vibrate harmonically on a rigid slab, with imaginary modes and those under 50 cm⁻¹ raised to that, which understates the entropy of what is loosely bound.", "°C": [200, 300, 400], "rev-vdW-DF2_zero_point_change_on_adsorbing_eV": -0.03, "free_energy_of_adsorption_at_10_Pa_eV": {"rev-vdW-DF2": [-0.82, -0.5, -0.17], "r²SCAN+rVV10": [-0.96, -0.63, -0.3], "optB88-vdW": [-0.93, -0.6, -0.27], "RPBE": [0.66, 0.99, 1.31]}, "log10_rate_constant_per_s": {"rev-vdW-DF2": [-4.9, -0.5, 2.5], "r²SCAN+rVV10": [-6.4, -1.7, 1.5], "optB88-vdW": [-6.0, -1.4, 1.8], "RPBE": [10.9, 12.5, 13.6], "range": [17.3, 14.2, 12.1], "range_without_RPBE": [1.5, 1.2, 1.0]}}, "in_rev-vdW-DF2": {"bonded": "N to 1 Sc; Si to 2 Sc; H to 1 Sc (×2)", "bonds_to_the_slab_Å": {"N5–Sc(s)": [2.3], "Si16–Sc(s)": [2.73, 2.76], "H17–Sc(s)": [2.04], "H18–Sc(s)": [1.98]}, "own_bonds_Å": {"C1–N5": 1.47, "N5–C6": 1.32, "C6–C7": 1.5, "C6–N11": 1.37, "N11–C12": 1.46, "N11–Si16": 1.85, "Si16–H17": 1.69, "Si16–H18": 1.69, "Si16–H19": 1.51}, "bader_charge_e": -1.18, "bader_charges_e": {"C1": 0.3, "N5": -1.19, "C6": 0.98, "C7": 0.02, "N11": -1.36, "C12": 0.28, "Si16": 1.75}, "work_function_eV": {"clean": 2.93, "with_it": 3.02}, "d_band_centre_of_the_bonded_atoms_when_clean_eV": 1.38, "largest_move_of_a_slab_atom_Å": 0.19, "wavenumbers_cm-1": "54 72 82 128 149 164 176 191 219 232 277 281 301 352 394 429 481 512 593 651 680 751 817 847 959 1006 1035 1047 1064 1079 1122 1132 1159 1194 1251 1308 1333 1342 1366 1375 1415 1416 1426 1433 1447 1467 1501 2036 2746 2847 2897 2925 2936 2941 2994 3006 3065", "poses_and_their_eV_above_it_on_the_structures_mesh": [["N to 1 Sc; Si to 2 Sc; H to 1 Sc (×2)", 0.0], ["N to 1 Sc; Si to 2 Sc; H to 1 Sc (×2)", 0.07], ["N to 1 Sc (×2); Si to 2 Sc and 1 Si; H to 1 Sc (×2)", 0.09], ["N to 1 Sc (×2); Si to 2 Sc and 1 Si; H to 1 Sc (×2)", 0.23], ["N to 1 Sc; Si to 2 Sc and 1 Si; H to 1 Sc (×2)", 0.3]], "structure_Å": "C1 0.00 0.00 3.00; H2 0.56 -0.80 2.49; H3 -1.08 -0.19 2.85; H4 0.20 -0.09 4.08; N5 0.42 1.30 2.47; C6 -0.10 2.37 3.04; C7 -1.22 2.27 4.04; H8 -0.85 1.76 4.94; H9 -1.58 3.27 4.34; H10 -2.07 1.69 3.65; N11 0.42 3.63 2.82; C12 1.86 3.70 2.57; H13 2.10 4.71 2.18; H14 2.22 2.89 1.89; H15 2.41 3.57 3.52; Si16 -0.73 4.94 2.20; H17 0.50 6.09 2.08; H18 -1.95 3.78 2.04; H19 -1.36 5.57 3.42; Sc(s) 0.63 1.21 0.19; Sc(s) -2.22 3.98 0.09; Sc(s) 0.12 6.48 0.11"}, "run_times": ["a search for a fragment's poses with the learned potential PET-MAD (83 atoms): 1,528 s on 16 vCPUs (AMD EPYC).", "relaxations with a learned potential, and not DFT (83 atoms): 37 s on one shared H100.", "rev-vdW-DF2 relaxation of a slab, 6 runs (64 to 83 atoms): 66 to 729 s each on 16 vCPUs (AMD EPYC, Intel Xeon).", "rev-vdW-DF2 single point on a slab, with a search for lower electronic states, 3 runs (64 to 83 atoms): 44 to 554 s each on 16 vCPUs (Intel Xeon).", "r²SCAN+rVV10 single point on a slab, with a search for lower electronic states, 2 runs (64 to 83 atoms): 309 to 405 s each on 16 vCPUs (Intel Xeon).", "optB88-vdW single point on a slab, with a search for lower electronic states, 2 runs (64 to 83 atoms): 57 to 114 s each on 16 vCPUs (Intel Xeon).", "RPBE single point on a slab, with a search for lower electronic states, 2 runs (64 to 83 atoms): 38 to 91 s each on 16 vCPUs (AMD EPYC, Intel Xeon).", "rev-vdW-DF2 force constants of an adsorbate by finite differences in the DFT code, 4 runs (83 atoms): 465 to 1,007 s each on 16 vCPUs (AMD EPYC, Intel Xeon)."]}